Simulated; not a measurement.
{"formula": "Ba3In2O5Cl2", "space_group": "I4/mmm", "property": "relaxed structure and formation energy", "method": {"name": "r²SCAN", "program": "dft", "known_error": "On oxides and halides in our tests, it missed measured formation enthalpies by 0.07 eV per atom and volumes by 1% on average. Its competing phases and elements may have used any of our builds. Put on one zero, their energies agreed within 0.13 meV per atom in nine of ten, but about one magnetic run in fifty ended in another state."}, "notes": ["A learned potential took the relaxation's first steps, and DFT finished it. No distortion of lower symmetry was looked for, except any that an order of spins or orbitals brings, so the crystal may be unstable against one.", "The hull is built from a list of measured and predicted phases of these elements, in the same method. Most of those were relaxed by a learned potential and then loosely by DFT, which in a few left the potential's cell as it was.", "A label such as Ba1 counts that element's sites, in the structure's order.", "The formation energy is relative to bcc Ba, tetragonal In, O₂ molecules and Cl₂ molecules.", "Our list of phases has no other structure of this formula, so none was compared.", "The gap of an oxide of Zn, Cd, In or tetravalent Sn in r²SCAN is often half the real one."], "values": {"formation_energy_eV_per_atom": -2.522, "energy_above_hull_meV_per_atom": 0, "cohesive_energy_eV_per_atom": 4.83, "band_gap_eV": 2.18, "gap_is_direct": false, "least_direct_gap_eV": 2.95, "density_g_per_cm3": 5.79, "volume_Å3_per_atom": 18.95, "magnetic_order": "none", "dimensions_of_bonding": 3, "is_polar": false, "nearest_neighbours_Å": {"In–O": 2.07, "Ba–O": 2.72, "In–Cl": 3.08}, "neighbours": {"Ba1": "12 O (4 at 3.01 and 8 at 3.17 Å) [BaO₁₂ cuboctahedron]", "Ba2": "4 O at 2.72 Å and 5 Cl (4 at 3.21 and 1 at 3.39 Å)", "In": "5 O (1 at 2.07 and 4 at 2.15 Å) and 1 Cl at 3.08 Å [InO₅ square pyramid]", "O1": "2 In at 2.07 Å (180° apart) and 4 Ba at 3.01 Å", "O2": "2 In at 2.15 Å (165° apart) and 4 Ba (2 at 2.72 and 2 at 3.17 Å)", "Cl": "1 In at 3.08 Å and 5 Ba (4 at 3.21 and 1 at 3.39 Å)"}, "shortest_distances_of_other_pairs_Å": {"Ba–In": 3.59}, "lowest_mixture_of_other_formulas": [{"formula": "Ba2InO3Cl", "space_group": "P4/nmm", "share_of_atoms": 0.729, "formation_energy_eV_per_atom": -2.587, "structure_is_from": "the Materials Project"}, {"formula": "In2O3", "space_group": "Ia-3", "share_of_atoms": 0.156, "formation_energy_eV_per_atom": -1.851, "structure_is_from": "the Materials Project"}, {"formula": "Ba4OCl6", "space_group": "P6_3mc", "share_of_atoms": 0.115, "formation_energy_eV_per_atom": -2.983, "structure_is_from": "the Materials Project"}], "energy_above_that_mixture_meV_per_atom": -4}, "measured": ["Measured at an unlisted temperature: a = 4.236 Å and c = 24.929 Å (Gutau and Müller-Buschbaum, Zeitschrift für anorganische und allgemeine Chemie, 1990; COD 2002522). The relaxed volume is 1.6% larger. In the measured cell, the relaxed fractional coordinates put every atom within 0.03 Å of its measured place.", "Measured: volume 18.64 Å³/atom (diffraction)."], "structure": {"cell": {"a": 4.254, "c": 25.125}, "sites": [["Ba", "2a", 0, 0, 0], ["Ba", "4e", 0, 0, 0.1605], ["In", "4e", 0, 0, 0.4177], ["O", "2b", 0, 0, 0.5], ["O", "8g", 0, 0.5, 0.0933], ["Cl", "4e", 0, 0, 0.2952]], "relaxed_in": "r²SCAN", "before_relaxation": {"source": "a measured one from the Crystallography Open Database", "space_group": "I4/mmm", "cell": {"a": 4.236, "c": 24.929}, "sites": [["Ba", "2a", 0, 0, 0], ["Ba", "4e", 0, 0, 0.1614], ["In", "4e", 0, 0, 0.4178], ["O", "2b", 0, 0, 0.5], ["O", "8g", 0, 0.5, 0.094], ["Cl", "4e", 0, 0, 0.2947]]}}, "notes_on_the_results": {"notes": ["Through its 12 O, Ba1 shares faces with 6 Ba and 8 In, and corners with 12 Ba. Through its 4 O and 5 Cl, Ba2 shares faces with 5 Ba and 4 In, edges with 4 Ba, and corners with 8 Ba and 1 In. Through its 5 O and 1 Cl, In shares faces with 8 Ba, and corners with 1 Ba and 5 In (In–O–In 165 to 180°).", "The relaxed crystal is itself among the listed phases, one from the Materials Project, and the Materials Project or the COD lists a sample in its space group.", "No moments survive from a start with parallel spins.", "The band gap is indirect, from the zone-boundary point k = (0.5, 0.5, 0.5) to Γ. The least direct gap lies at Γ. Here k is in the reciprocal axes of the conventional cell."]}, "run_times": {"relaxation_and_ground_state": ["r²SCAN single point, 2 runs (12 atoms): 10 s (49 k-points, spin-polarised) and 11 s (243 k-points) on 4 vCPUs (AMD EPYC).", "r²SCAN relaxation (12 atoms, 49 k-points, 4 steps): 10 s on 4 vCPUs (AMD EPYC).", "r²SCAN single point with band energies, 2 runs (12 atoms, 49 k-points): 7 s (bands at 11 k-points) and 14 s (bands at 45 k-points) on 4 vCPUs (AMD EPYC).", "Together these used 3.5 vCPU-minutes."]}}